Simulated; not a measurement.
{"formula": "Ba2Pt4CuGe3", "space_group": "P-4m2", "property": "optical response and colour of a metal", "method": {"name": "r²SCAN", "program": "dft", "known_error": "In our tests on 21 metals, its reflectance near 633 nm missed the measured one by 4 percentage points in the median, but by 19 to 28 in copper, TiN and AuAl₂, and in an earlier test by 38 in VN."}, "notes": ["The spectrum is that of independent particles, without local fields or spin–orbit coupling. The free electrons' damping isn't calculated, but taken as 0.1 eV. The transitions between bands are smeared by 0.1 eV, and their lifetimes, which would smooth peaks and dips, are left out.", "A reflectance is a flat surface's at normal incidence, and the colour is that of its mirror reflection in daylight. They and ε are means over polarisations. The film is free-standing and has that mean ε, and the sunlight is AM1.5G. The sphere is far smaller than the wavelength, and a value for a range is a mean over photon energy. The dip is the lowest clear local minimum from 390 to 750 nm, and its place is only rough.", "The lowest plasmon is taken as the first energy at which ε₁ rises through zero with an ε₂ under 2, or under 5 if that zero is sharp. The strongest peak of energy loss can lie far higher. Over 8 eV ε₁ often grazes zero, so the plasmon can be many eV wide, and another zero could have counted. Its energy hasn't been tested against measurement."], "values": {"unscreened_plasma_energy_of_free_electrons_eV": 4.33, "least_unscreened_plasma_energy_over_polarisations_eV": 3.12, "polarisation_of_plasmon_and_onset": "across c", "lowest_plasmon_eV": 12.5, "interband_onset_eV": null, "reflectance_percent": {"450 nm": 40, "550 nm": 48, "633 nm": 49, "650 nm": 51}, "permittivity_at_633_nm": {"ε1": -2.6, "ε2": 12}, "dip_in_reflectance": {"wavelength_nm": 580, "reflectance_percent": 46}, "interband_ε2": {"0.5 eV": 68, "0.75 eV": 37, "1 eV": 20, "1.25 eV": 18, "1.5 eV": 18, "2 eV": 11, "3 eV": 9.6, "5 eV": 6.2}, "plasmonic_quality_−ε1/ε2_at_633_nm": 0.23, "colour_CIELAB": {"L*": 75, "a*": -4, "b*": 7, "C*": 8}, "sunlight_absorbed_by_an_opaque_piece_percent": 42, "daylight_through_a_10_nm_film_percent": 36, "width_of_hyperbolic_range_eV": 0.0, "absorption_of_a_small_sphere_in_water_um2_per_um3": {"400 to 700 nm": 23, "700 to 1350 nm": 7.4}, "mean_interband_ε2_from_800_to_2500_nm": 28}, "structure": {"cell": {"a": 4.476, "c": 10.266}, "sites": [["Ba", "2g", 0, 0.5, 0.2569], ["Pt", "1a", 0, 0, 0], ["Pt", "1b", 0.5, 0.5, 0], ["Pt", "2g", 0, 0.5, 0.6243], ["Cu", "1c", 0.5, 0.5, 0.5], ["Ge", "1d", 0, 0, 0.5], ["Ge", "2g", 0, 0.5, 0.8794]], "relaxed_in": "r²SCAN", "starting_structure": "a calculated one from the Alexandria database"}, "ground_state": {"method": "r²SCAN", "program": "dft", "energy_above_hull_meV_per_atom": 67, "magnetic_order": "none"}, "notes_on_the_results": {"notes": ["The free electrons' plasma energy is 4.33 eV (4.8 across c and 3.1 along c). The plasmon is given for light polarised across c, where the crystal conducts best. That polarisation's ε₁ first rises through zero at 2.05 eV, but with an ε₂ of 11 that is too damped to count as a plasmon. The lowest zero that is sharp, or has little loss, is the plasmon at 12.50 eV.", "For light polarised across c, the ε₂ of the transitions between bands is already over 1 at 0.3 eV, the lowest energy that is looked at, so no onset is given. A clear window, in which it stays under 1 just above the plasmon, is looked for only where the plasmon lies under 5 eV.", "At 633 nm, by axis, ε is −1.0 + 11i across c and −5.8 + 13i along c. Depending on the polarisation, it reflects 45% across c and 58% along c, a contrast of 12 points by the unrounded values.", "The absorption of a small sphere of it in water has no strong, clear peak between 0.5 and 5 eV, but rises to 56 μm² per μm³ by 5 eV. The sphere's plasmon needs ε₁ near −3.5 and a small ε₂.", "From 3.22 eV to 4.10 eV, ε₁ is negative for one polarisation and positive for another, and that is the widest of several such stretches. But to count as hyperbolic it has to be larger in size than ε₂ in both, and no such range is 0.05 eV wide. Within that stretch it comes nearest at 3.34 eV, where ε is −0.68 + 8.3i across c and 0.51 + 6.0i along c."]}, "run_times": {"this_property": ["r²SCAN single point with independent-particle optics (10 atoms, 294 k-points, 147-point k-mesh for the optics, 170 bands, k·p interpolation between the k-points): 1.7 min on 4 vCPUs (AMD EPYC)."]}}